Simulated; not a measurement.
{"formula": "Zr6CoNi", "space_group": "I4/mmm", "property": "relaxed structure and formation energy", "method": {"name": "r²SCAN", "program": "dft", "known_error": "On magnetic metals in our tests, it missed measured formation enthalpies by 0.08 eV per atom and volumes by 2% on average. Its competing phases and elements may have used any of our builds. Put on one zero, their energies agreed within 0.13 meV per atom in nine of ten, but about one magnetic run in fifty ended in another state."}, "notes": ["A learned potential took the relaxation's first steps, and DFT finished it. No distortion of lower symmetry was looked for, except any that an order of spins or orbitals brings, so the crystal may be unstable against one.", "The hull is built from a list of measured and predicted phases of these elements, in the same method. Most of those were relaxed by a learned potential and then loosely by DFT, which in a few left the potential's cell as it was.", "In our tests the cohesive energies of 22 transition metals missed by 0.4 eV per atom on average, and a compound carries its elements' errors in proportion.", "The states at the Fermi level are averaged over about 0.1 eV.", "A label such as Zr1 counts that element's sites, in the structure's order.", "The formation energy is relative to ω-Zr (lower in r²SCAN than its usual form), ferromagnetic fcc Co (lower in r²SCAN than its usual form) and ferromagnetic fcc Ni.", "r²SCAN puts the magnetic metals Cr, Fe and Co too low in energy beside many of their compounds, so one that has been made can seem unstable, most of all where that element is among its competing phases. In our tests, the formation energies of CoSb, Co₂P, Zr₂Co, HfCo₂, FeGe, FeSi and Cr₃Si lay about 0.1 to 0.2 eV per atom above measured ones, but those of Pt's alloys with Cr or Fe (CrPt₃, FePt, FePt₃ and Fe₃Pt) lay about as far below.", "r²SCAN can give a metal moments that are too large, or that the real one lacks, and can choose the wrong order."], "values": {"formation_energy_eV_per_atom": -0.143, "energy_above_hull_meV_per_atom": 51, "cohesive_energy_eV_per_atom": 5.58, "band_gap_eV": 0.0, "states_at_fermi_level_per_eV_per_atom": 0.67, "unenhanced_sommerfeld_coefficient_mJ_per_K2_per_mol_of_atoms": 1.59, "density_g_per_cm3": 7.0, "volume_Å3_per_atom": 19.71, "magnetic_order": "ferrimagnetic", "kind_of_order_is_decided_in_this_method": true, "net_moment_μB_per_formula_unit": 0.46, "dimensions_of_bonding": 3, "is_polar": false, "nearest_neighbours_Å": {"Zr–Co": 2.79, "Zr–Ni": 2.79, "Zr–Zr": 3.16}, "neighbours": {"Zr1": "12 Zr (8 at 3.16 and 4 at 3.23 Å) [cuboctahedron]", "Zr2": "2 Co at 2.79 Å, 2 Ni at 2.79 Å and 9 Zr (4 at 3.16, 1 at 3.20 and 4 at 3.23 Å)", "Co": "8 Zr at 2.79 Å and 4 Ni at 3.23 Å", "Ni": "8 Zr at 2.79 Å and 4 Co at 3.23 Å"}, "lowest_mixture_of_other_formulas": [{"formula": "Zr2Ni", "space_group": "I4/mcm", "share_of_atoms": 0.375, "formation_energy_eV_per_atom": -0.305, "structure_is_from": "the Materials Project"}, {"formula": "Zr", "share_of_atoms": 0.375}, {"formula": "ZrCo", "space_group": "Pm-3m", "share_of_atoms": 0.25, "formation_energy_eV_per_atom": -0.318, "structure_is_from": "the Materials Project"}], "energy_above_that_mixture_meV_per_atom": 51}, "structure": {"cell": {"a": 4.563, "c": 15.146}, "sites": [["Zr", "4e", 0, 0, 0.2496], ["Zr", "8g", 0, 0.5, 0.1056], ["Co", "2a", 0, 0, 0], ["Ni", "2b", 0, 0, 0.5]], "relaxed_in": "r²SCAN", "before_relaxation": {"source": "a calculated one from the Alexandria database", "space_group": "I4/mmm", "cell": {"a": 4.592, "c": 14.92}, "sites": [["Zr", "4e", 0, 0, 0.2497], ["Zr", "8g", 0, 0.5, 0.1055], ["Co", "2a", 0, 0, 0], ["Ni", "2b", 0, 0, 0.5]]}}, "notes_on_the_results": {"notes": ["Another structure of this formula, one from OQMD in space group Amm2, lies 36 meV per atom below the crystal. That structure has a formation energy of −0.179 eV per atom and 19.8 Å³ per atom, and is listed with 8 atoms in its primitive cell. On its own mesh of k-points, that structure's gap is zero in r²SCAN."]}, "run_times": {"relaxation_and_ground_state": ["The learned potential PET-OMat, first guess at the structure, which DFT may not use (8 atoms): 7 s on 4 vCPUs (Intel Xeon).", "r²SCAN single point, 2 runs (8 atoms, spin-polarised): 2.2 min (75 k-points) and 3.3 min (243 k-points, light settings) on 4 vCPUs (Intel Xeon).", "r²SCAN relaxation, 3 runs (spin-polarised): from 14 s (8 atoms, 243 k-points, 5 steps) to 66 s (32 atoms, 144 k-points, 4 steps) on 16 vCPUs, summing to 1.8 min.", "r²SCAN single point, 6 runs: from 9 s (8 atoms, 243 k-points, light settings) to 38 s (16 atoms, 128 k-points, spin-polarised, light settings) on 4 vCPUs (Intel Xeon), summing to 2.1 min.", "r²SCAN single point, 5 runs (spin-polarised): from 13 s (16 atoms, 288 k-points) to 62 s (32 atoms, 144 k-points) on 16 vCPUs, summing to 2.7 min.", "r²SCAN single point with band energies (8 atoms, 576 k-points, bands at 128 k-points, spin-polarised): 24 s on 16 vCPUs (Intel Xeon).", "Together these used 1.8 vCPU-hours."]}}